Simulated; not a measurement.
{"formula": "YU2N2S3", "space_group": "I4/mmm", "property": "magnetic ground state among collinear orders", "method": {"name": "r²SCAN", "program": "dft", "known_error": "On compounds of Ce, Yb and the actinides in our tests, it told rightly whether a magnet has a net moment or is an antiferromagnet in 29 of 41, and gave moments to 30 of 43 that have no magnetic order. Its competing phases and elements may have used any of our builds. Put on one zero, their energies agreed within 0.13 meV per atom in nine of ten, but about one magnetic run in fifty ended in another state."}, "notes": ["The moments are spins alone, and a site's is that within a sphere whose radius is about 0.4 of its atom's shortest bond.", "A label such as S2 counts that element's sites, in the structure's order.", "The values with spin–orbit coupling rest on a further run, with no atom moved and the spins started along c. All the others leave it out. A small change in an actinide's spin doesn't show that the coupling matters little.", "The polarisation is averaged over about 0.1 eV.", "A partly filled 5f shell has several states in r²SCAN, and a calculation can end in one that is up to 0.1 eV per atom above the lowest, with another gap and another ranking of the magnetic orders. In our tests, r²SCAN's volumes for metals with moments on uranium ran from 4% too small to 7% too large. In our tests against measurement, r²SCAN bound U₂N₃ too strongly, by 0.12 to 0.15 eV per atom, though it had UN's formation energy right.", "The moments on uranium are the spins alone, without the orbital moment, which opposes the spin and is usually as large or larger. The real moments on uranium, and their order, may be quite different, and in many such metals they vanish.", "DFT can miss strong correlation in the 5f bands of uranium, so the real states at the Fermi level may be quite different.", "r²SCAN can give a metal moments that are too large, or that the real one lacks, and can choose the wrong order."], "caution": "Some of these results are doubtful; see the notes after them.", "structure": {"cell": {"a": 3.803, "c": 21.196}, "sites": [["Y", "2a", 0, 0, 0], ["U", "4e", 0, 0, 0.3074], ["N", "4d", 0, 0.5, 0.25], ["S", "2b", 0, 0, 0.5], ["S", "4e", 0, 0, 0.1286]], "relaxed_in": "r²SCAN", "starting_structure": "a calculated one, made by putting other elements into a structure from the Materials Project or the Crystallography Open Database and relaxing it with the learned potential PET-OMat"}, "values": {"magnetic_order": "ferromagnetic", "kind_of_order_is_decided_in_this_method": false, "net_moment_μB_per_formula_unit": 2.9, "magnetisation_T": 0.22, "site_moments_μB": {"U": 1.31, "N": -0.14, "S2": -0.05}, "spin_polarisation_at_fermi_level_percent": 94, "with_spin_orbit": {"sizes_of_spin_moments_μB": {"U": 1.17}, "net_spin_moment_μB_per_formula_unit": 2.62}, "without_it_on_the_same_k_points": {"sizes_of_spin_moments_μB": {"U": 1.32}, "net_spin_moment_μB_per_formula_unit": 2.92}, "list_of_orders_from_another_structure_or_filling": [{"order": "spins opposed in 1/4 of the U–U pairs at 3.63 Å and all at 8.21 Å", "energy_meV_per_magnetic_atom": -28}, {"order": "spins opposed in 1/4 of the U–U pairs at 3.63 Å and none at 8.21 Å", "energy_meV_per_magnetic_atom": -28}, {"order": "parallel spins", "energy_meV_per_magnetic_atom": 0}, {"order": "spins opposed in none of the U–U pairs at 3.63 Å and all at 8.21 Å", "energy_meV_per_magnetic_atom": 2.4}, {"order": "spins opposed in all of the U–U pairs at 3.63 Å and all at 8.21 Å", "energy_meV_per_magnetic_atom": 32}]}, "ground_state": {"method": "r²SCAN", "program": "dft", "energy_above_hull_meV_per_atom": 0}, "notes_on_the_results": {"notes": ["By their coarse meshes of k-points, the list's energies can be several meV off.", "The magnetic order is undecided, since an order that lay near or below parallel spins in rougher runs has no final run on this structure. The values are for the lowest that has one.", "This is the lowest state found from 15 collinear starts. The list's distances and energies, per U, are from rougher runs with fewer k-points, on the structure to which parallel spins first relaxed. With the two compared states relaxed and with the full k-points, the best other state of short period (spins opposed in half of the pairs at 3.63 Å and none at 8.21 Å) lies 72 meV per U higher. An order that turns over less often, as with two layers up and two down, or unevenly, as with one spin in four, lies closer to parallel spins, at +44 meV per U with the full k-points, but isn't counted as the best other state. The list leaves out further states, from +5.0 up.", "Parallel spins gain 74 meV per U on leaving the crystal's symmetry, under which the electrons share a degenerate level's orbitals equally. That comes from filling some of those orbitals rather than others, together with the distortion, and mostly from the filling if the atoms hardly move.", "Spin–orbit coupling, which the search of orders leaves out, splits an f shell's levels by itself, so the real crystal may gain nothing by distorting.", "A distortion to a lower symmetry shifts atoms by up to 0.02 Å, which is averaged out in the structure that is given.", "Another order, which lay 28 meV per U below parallel spins in the rougher runs, has no final run on this state's structure. So their lead may be smaller.", "The list is from before parallel spins gained 74 meV per U, so its differences hold much of that gain, and aren't couplings of the spins."]}}